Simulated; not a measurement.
{"formula": "V3NiP2", "space_group": "Pm", "property": "Bader charges", "method": {"name": "r²SCAN, with Bader's analysis of the density", "program": "our DFT code", "known_error": "In our tests on over 100 crystals, our DFT code's and VASP's mean charges of an element differed by 0.01 e in the median, and by about 0.3 e at most, in perchlorates, where our DFT code's match a calculation with all the electrons."}, "notes": ["Sites are numbered by element in the order of the structure's list, and are given only where an element's atoms differ by 0.05 e or more.", "A Bader charge is not an oxidation state: in a salt it's usually smaller, and in an alloy it also counts how the atoms share the space.", "Our own script averages the atoms' charges, and gives any maximum of the density on a bond between two like atoms of a non-metal or metalloid to those atoms.", "Electrons between the atoms, as in an electride, count as an atom's unless the density has a maximum there."], "caution": "The crystal's structure or ground state is in some doubt; see the notes after the results.", "values": {"mean_charges_e": {"V": 0.97, "Ni": -0.14, "P": -1.38}, "charges_of_unlike_sites_e": {"V1": 0.98, "V2": 1.11, "V3": 1.1, "V4": 1.06, "V5": 0.98, "V6": 0.99, "V7": 0.82, "V8": 0.83, "V9": 0.84, "P1": -1.45, "P2": -1.11, "P3": -1.37, "P4": -1.51, "P5": -1.51, "P6": -1.35}, "mean_basin_volumes_Å3": {"V": 9.9, "Ni": 10.9, "P": 15.9}}, "structure": {"cell": {"a": 6.127, "b": 3.312, "c": 10.676, "beta": 90.11}, "sites": [["V", "1a", 0, 0, 0], ["V", "1a", -0.0034, 0, 0.4235], ["V", "1a", 0.0839, 0, 0.7144], ["V", "1a", 0.484, 0, 0.5086], ["V", "1a", 0.505, 0, 0.926], ["V", "1a", 0.5846, 0, 0.2193], ["V", "1b", 0.3166, 0.5, 0.3438], ["V", "1b", 0.3203, 0.5, 0.0885], ["V", "1b", 0.8171, 0.5, 0.837], ["Ni", "1b", 0.4308, 0.5, 0.7185], ["Ni", "1b", 0.8233, 0.5, 0.5875], ["Ni", "1b", 0.931, 0.5, 0.2173], ["P", "1a", 0.1689, 0, 0.2157], ["P", "1a", 0.6771, 0, 0.7027], ["P", "1b", 0.1934, 0.5, 0.5554], ["P", "1b", 0.2021, 0.5, 0.877], ["P", "1b", 0.7027, 0.5, 0.0544], ["P", "1b", 0.6996, 0.5, 0.3861]], "relaxed_in": "r²SCAN", "starting_structure": "a calculated one from the Materials Project"}, "ground_state": {"method": "r²SCAN", "program": "our DFT code", "energy_above_hull_meV_per_atom": 17, "magnetic_order": "antiferromagnetic"}, "notes_on_the_results": {"notes": ["The remaining notes are on the crystal's structure and ground state.", "Learned potentials relaxed some other structures of this formula and put them higher, and DFT didn't calculate them, so one may still be lower.", "DFT often gives a metal weak moments that the real one lacks, so this one's may not be real."]}, "run_times": {"this_property": ["Our DFT code, r²SCAN single point with Bader charges (36 atoms, 240 k-points, spin-polarised): 11 min on 16 vCPUs (AMD EPYC)."]}}